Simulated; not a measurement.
{"material": "Al0.75Sc0.25N with Si on 18.8% of the cation sites and compensating vacancies on 6.25% of the cation sites, stress-free", "series": ["Wurtzites with 9 Si on cation sites and 3 cation vacancies, in a cell of 48 formula units, stress-free: the host changes", "Al0.75Sc0.25N with 9 X on cation sites and 3 cation vacancies, in a cell of 48 formula units, stress-free: the element X changes", "Al0.75Sc0.25N with 3n Si on cation sites and n cation vacancies, in a cell of 48 formula units, stress-free: the number n changes"], "method": "Plane-wave PAW DFT in our DFT code, with static nuclei, in a neutral periodic cell of 48 formula units, Al24Sc12Si9N48. Structures were searched with the learned potential PET-MAD, which also proposed the steps, and relaxed on r²SCAN+rVV10's forces at the k-point (¼, ¼, ¼). Values in r²SCAN, PBEsol and LDA are each relaxed again in that functional, on its own lattice, and HSE06's are single points on the r²SCAN+rVV10 structures. Energies, gaps and charges are taken on four k-points that include Γ, after a search for lower electronic states, which also tries spin in the main method, and in the others if the gap is narrow. A gap is between the last filled and the first empty level there, a defect's included. The smooth cutoff is centred at 570 eV, or 510 eV in HSE06. The cell's size and c/a are free, and it keeps its hexagonal or cubic shape. The cations are in one fixed quasi-random arrangement. Coordinations are Hoppe's effective ones, with their weighted bond lengths. PET-MAD tried each compensating vacancy or guest anion on each site in turn, separately in each stress-free phase. The layered structure is the wurtzite's own cell, relaxed with each column's mean buckling held at zero, so it needn't be a minimum. Rock salt and zinc blende have a quasi-random arrangement of their own. Two cells' levels are lined up by the mean electrostatic potential at their N atoms. There is no vibrational, surface or interface energy.", "known_errors": ["The checks against measurements give mean differences, for r²SCAN+rVV10 unless another method is named. Our marks were set beforehand. A value's is in brackets, and changes between compositions or stresses have to be within 50% of their size, with 80% going the right way.", "The lattice constant a, against AlScN and GaScN films: 0.8% off on 13 values (mark 1%); the changes are 31% off; 9 of 9 go the right way. This met our marks.", "The ratio c/a, against AlScN, AlBN, GaScN and ZnMgO films: 0.9% off on 20 values (mark 1.5%); the changes are 33% off; 12 of 12 go the right way. This met our marks.", "The HSE06 gap, against AlScN, AlBN, AlYN and ZnMgO films: 12% off on 13 values (mark 10%); the changes are 39% off; 7 of 8 go the right way. This missed our marks.", "The dopant's share past which rock salt is lower than wurtzite, against where it first appears in films: 33% off on 4 values (mark 25%). This missed our marks. It's 49% against 35 to 40% in AlScN, 37% against 58% in ZnMgO, and 19% against 30% in AlCrN.", "Other dopants weren't checked, nor the effects of vacancies or strain.", "VASP's r²SCAN+rVV10 differs by 1% on 7 energies (of 339 meV per formula unit on average).", "In undoped crystals, on 33 energies (of 350 meV per formula unit on average), the differences from the RPA are 3% for r²SCAN+rVV10, 5% for r²SCAN, 9% for PBEsol, 6% for LDA and 4% for HSE06.", "A doped cell's stress-free phases are searched twice, the second time harder. So a lower form may remain.", "Another quasi-random arrangement of the dopants changed 36 energies between phases by 5% on average, and 27 meV per formula unit at most."], "energy_over_the_wurtzite_phase_meV_per_formula_unit": {"layered hexagonal (held flat)": {"r²SCAN+rVV10": 128.6, "r²SCAN": 137.8, "PBEsol": 90.8, "LDA": 84.2, "HSE06": 126.0, "methods_agree_on_the_sign": "yes"}, "rock salt": {"r²SCAN+rVV10": 210.1, "r²SCAN": 250.6, "PBEsol": 128.6, "LDA": 108.6, "HSE06": 219.2, "methods_agree_on_the_sign": "yes"}, "zinc blende": {"r²SCAN+rVV10": 62.5, "r²SCAN": 63.6, "PBEsol": 63.8, "LDA": 65.5, "HSE06": 71.1, "methods_agree_on_the_sign": "yes"}}, "lowest_of_these": {"r²SCAN+rVV10": "wurtzite", "r²SCAN": "wurtzite", "PBEsol": "wurtzite", "LDA": "wurtzite", "HSE06": "wurtzite"}, "changes": {"from": "AlN with Sc on 25% of the cation sites, stress-free", "the layered hexagonal (held flat) phase's energy over the wurtzite phase's, in meV per formula unit": {"r²SCAN+rVV10": 17.0, "r²SCAN": 15.5, "PBEsol": 16.0, "LDA": 17.8, "HSE06": 16.3, "methods_agree_on_the_sign": "yes"}, "the rock salt phase's energy over the wurtzite phase's, in meV per formula unit": {"r²SCAN+rVV10": 52.4, "r²SCAN": 48.2, "PBEsol": 54.1, "LDA": 55.2, "HSE06": 58.9, "methods_agree_on_the_sign": "yes"}, "the zinc blende phase's energy over the wurtzite phase's, in meV per formula unit": {"r²SCAN+rVV10": -37.3, "r²SCAN": -35.3, "PBEsol": -29.6, "LDA": -31.0, "HSE06": -32.6, "methods_agree_on_the_sign": "yes"}, "the wurtzite phase's gap, in eV": {"r²SCAN+rVV10": -1.03, "r²SCAN": -1.04, "PBEsol": -0.93, "LDA": -0.95, "HSE06": -1.0, "methods_agree_on_the_sign": "yes"}, "the wurtzite phase's last filled and first empty levels, in eV": {"HSE06": [1.05, 0.05]}}, "phases": {"wurtzite": {"search": "PET-MAD relaxed 259 starts, of which 210 kept this phase, and r²SCAN+rVV10 refined 11.", "r²SCAN+rVV10": {"a_A": 3.224, "c_A": 4.845, "c_over_a": 1.503, "mean_u": 0.4066, "least_and_most_buckling_of_a_column_A": [-0.04, 0.66], "volume_per_cation_site_A3": 21.81, "by_element": {"Al": {"coordination": 3.9, "bond_A": 1.896, "bader_charge_e": 2.5}, "Si": {"coordination": 3.8, "bond_A": 1.759, "bader_charge_e": 3.15}, "Sc": {"coordination": 4.1, "bond_A": 2.088, "bader_charge_e": 1.9}, "N": {"coordination": 3.3, "bond_A": 1.878, "bader_charge_e": -2.31}}}, "r²SCAN": {"a_A": 3.228, "c_A": 4.863}, "PBEsol": {"a_A": 3.233, "c_A": 4.826}, "LDA": {"a_A": 3.21, "c_A": 4.777}, "gap_eV": {"r²SCAN+rVV10": 2.9, "r²SCAN": 2.93, "PBEsol": 2.5, "LDA": 2.45, "HSE06": 3.81}, "lowest_sites_found": [{"what": "cation vacancy", "bonded_sites": ["N", "N", "N", "N"], "nearest_dopant_A": 3.1, "nearest_vacancy_A": 7.4}, {"what": "cation vacancy", "bonded_sites": ["N", "N", "N", "N"], "nearest_dopant_A": 3.1, "nearest_vacancy_A": 5.6}, {"what": "cation vacancy", "bonded_sites": ["N", "N", "N", "N"], "nearest_dopant_A": 3.1, "nearest_vacancy_A": 5.6}]}, "layered hexagonal (held flat)": {"r²SCAN+rVV10": {"a_A": 3.356, "c_A": 4.254, "c_over_a": 1.268, "mean_u": 0.5, "least_and_most_buckling_of_a_column_A": [0.0, 0.0], "volume_per_cation_site_A3": 20.74, "by_element": {"Al": {"coordination": 4.4, "bond_A": 1.947, "bader_charge_e": 2.52}, "Si": {"coordination": 4.0, "bond_A": 1.802, "bader_charge_e": 3.14}, "Sc": {"coordination": 4.7, "bond_A": 2.099, "bader_charge_e": 1.89}, "N": {"coordination": 3.9, "bond_A": 1.933, "bader_charge_e": -2.32}}}, "r²SCAN": {"a_A": 3.36, "c_A": 4.262}, "PBEsol": {"a_A": 3.367, "c_A": 4.235}, "LDA": {"a_A": 3.341, "c_A": 4.195}, "gap_eV": {"r²SCAN+rVV10": 2.27, "r²SCAN": 2.29, "PBEsol": 1.89, "LDA": 1.85, "HSE06": 3.15}, "last_filled_and_first_empty_levels'_shifts_from_the_wurtzite_phase_eV": {"HSE06": [0.5, -0.17]}}, "rock salt": {"search": "PET-MAD relaxed 211 starts, of which 211 kept this phase, and r²SCAN+rVV10 refined 7.", "r²SCAN+rVV10": {"a_A": 4.16, "volume_per_cation_site_A3": 17.99, "by_element": {"Al": {"coordination": 5.5, "bond_A": 2.029, "bader_charge_e": 2.52}, "Sc": {"coordination": 5.7, "bond_A": 2.153, "bader_charge_e": 1.9}, "Si": {"coordination": 4.9, "bond_A": 1.881, "bader_charge_e": 3.1}, "N": {"coordination": 4.9, "bond_A": 2.015, "bader_charge_e": -2.32}}}, "r²SCAN": {"a_A": 4.167}, "PBEsol": {"a_A": 4.159}, "LDA": {"a_A": 4.124}, "gap_eV": {"r²SCAN+rVV10": 1.57, "r²SCAN": 1.61, "PBEsol": 1.14, "LDA": 1.06, "HSE06": 2.41}, "last_filled_and_first_empty_levels'_shifts_from_the_wurtzite_phase_eV": {"HSE06": [0.46, -0.93]}, "lowest_sites_found": [{"what": "cation vacancy", "bonded_sites": ["N", "N", "N", "N", "N", "N"], "nearest_dopant_A": 2.9, "nearest_vacancy_A": 2.9}, {"what": "cation vacancy", "bonded_sites": ["N", "N", "N", "N", "N", "N"], "nearest_dopant_A": 2.9, "nearest_vacancy_A": 2.9}, {"what": "cation vacancy", "bonded_sites": ["N", "N", "N", "N", "N", "N"], "nearest_dopant_A": 2.9, "nearest_vacancy_A": 2.9}]}, "zinc blende": {"search": "PET-MAD relaxed 211 starts, of which 209 kept this phase, and r²SCAN+rVV10 refined 2.", "r²SCAN+rVV10": {"a_A": 4.432, "volume_per_cation_site_A3": 21.76, "by_element": {"Al": {"coordination": 3.9, "bond_A": 1.892, "bader_charge_e": 2.49}, "Sc": {"coordination": 3.9, "bond_A": 2.078, "bader_charge_e": 1.89}, "Si": {"coordination": 3.8, "bond_A": 1.763, "bader_charge_e": 3.13}, "N": {"coordination": 3.3, "bond_A": 1.874, "bader_charge_e": -2.3}}}, "r²SCAN": {"a_A": 4.439}, "PBEsol": {"a_A": 4.435}, "LDA": {"a_A": 4.4}, "gap_eV": {"r²SCAN+rVV10": 2.39, "r²SCAN": 2.42, "PBEsol": 1.94, "LDA": 1.96, "HSE06": 3.06}, "last_filled_and_first_empty_levels'_shifts_from_the_wurtzite_phase_eV": {"HSE06": [0.21, -0.53]}, "lowest_sites_found": [{"what": "cation vacancy", "bonded_sites": ["N", "N", "N", "N"], "nearest_dopant_A": 3.1, "nearest_vacancy_A": 3.1}, {"what": "cation vacancy", "bonded_sites": ["N", "N", "N", "N"], "nearest_dopant_A": 3.1, "nearest_vacancy_A": 3.1}, {"what": "cation vacancy", "bonded_sites": ["N", "N", "N", "N"], "nearest_dopant_A": 3.1, "nearest_vacancy_A": 3.1}]}}, "r²SCAN+rVV10_structure_of_the_wurtzite_phase": {"cell_A": [[9.673, 0.0, 0.0], [0.0, 11.169, 0.0], [0.0, 0.0, 9.689]], "fractional_positions": {"Al": "0.9968 0.0037 0.0061; 0.1660 0.2493 0.0017; 0.9989 0.1678 0.2544; 0.1629 0.4137 0.2460; 0.9946 0.0056 0.5070; 0.9931 0.1706 0.7573; 0.1550 0.9209 0.2592; 0.9943 0.4993 0.4718; 0.1492 0.7575 0.5123; 0.9933 0.6572 0.7593; 0.1595 0.9193 0.7559; 0.3311 0.1750 0.2733; 0.5073 0.4055 0.2696; 0.3351 0.4958 0.0015; 0.4984 0.7454 0.9869; 0.5098 0.9193 0.2693; 0.5071 0.9055 0.7350; 0.8363 0.2476 0.0032; 0.6686 0.1615 0.2658; 0.8324 0.2545 0.5021; 0.8447 0.7440 0.0057; 0.8361 0.9192 0.2589; 0.6869 0.5093 0.5009; 0.8432 0.9165 0.7548", "Si": "0.1478 0.2528 0.5072; 0.1579 0.4140 0.7629; 0.0003 0.6784 0.2639; 0.6770 0.0039 0.5082; 0.6775 0.1677 0.7555; 0.8390 0.4218 0.7674; 0.6597 0.4978 0.9964; 0.8284 0.7515 0.5093; 0.6796 0.6669 0.7582", "Sc": "0.1545 0.7422 0.9876; 0.3344 0.9975 0.0045; 0.5029 0.2548 0.9808; 0.3332 0.9928 0.4848; 0.3338 0.1652 0.7207; 0.5091 0.4143 0.7076; 0.3288 0.6731 0.2556; 0.3238 0.4910 0.4779; 0.3363 0.6669 0.7182; 0.6705 0.9902 0.9986; 0.8423 0.4218 0.2270; 0.6628 0.6714 0.2501", "N": "0.9950 0.0052 0.2032; 0.1623 0.2487 0.1965; 0.0002 0.1714 0.4538; 0.1419 0.3950 0.4412; 0.9971 0.0088 0.6998; 0.1380 0.2659 0.6904; 0.9986 0.1695 0.9484; 0.1844 0.4044 0.9374; 0.0170 0.5267 0.2482; 0.1428 0.7587 0.2089; 0.9842 0.6809 0.4539; 0.1401 0.9137 0.4508; 0.9969 0.4874 0.7037; 0.1424 0.7560 0.7083; 0.9835 0.6580 0.9421; 0.1527 0.9259 0.9482; 0.3317 0.0016 0.2338; 0.5029 0.2428 0.2118; 0.2965 0.1767 0.4709; 0.5233 0.4361 0.4636; 0.3335 0.9788 0.7011; 0.5254 0.2373 0.7321; 0.3221 0.1686 0.9393; 0.5080 0.4382 0.9353; 0.3367 0.4827 0.2109; 0.4982 0.7690 0.1850; 0.3020 0.6701 0.4686; 0.5312 0.9339 0.4604; 0.3046 0.4798 0.6926; 0.5325 0.7389 0.7207; 0.3402 0.6562 0.9531; 0.5028 0.9042 0.9299; 0.6720 0.9973 0.2084; 0.8330 0.2392 0.1948; 0.7044 0.1447 0.4522; 0.8323 0.4130 0.4445; 0.6817 0.0104 0.6964; 0.8264 0.2617 0.7039; 0.6898 0.1621 0.9329; 0.8037 0.4099 0.9440; 0.6520 0.4942 0.1763; 0.8527 0.7553 0.2013; 0.7008 0.6658 0.4503; 0.8292 0.9094 0.4622; 0.7054 0.5157 0.7012; 0.8289 0.7489 0.6945; 0.6769 0.6556 0.9474; 0.8478 0.9052 0.9450"}}, "run_times": ["one phase's search with PET-MAD, and its r²SCAN+rVV10 relaxations in our DFT code, 6 runs (93 atoms): 337 to 2,751 s each on 8 vCPUs (AMD EPYC, Intel Xeon).", "one route's r²SCAN+rVV10 relaxations and elastic bands in our DFT code, with starts and steps from PET-MAD (93 atoms): 316 s on 8 vCPUs (AMD EPYC).", "r²SCAN+rVV10 single points in our DFT code, with a search for lower electronic states and Bader charges (93 atoms): 622 s on 8 vCPUs (Intel Xeon).", "the phases, bands and saddle relaxed again in r²SCAN, in our DFT code, with steps from PET-MAD (93 atoms): 151 s on 8 vCPUs (AMD EPYC).", "r²SCAN single points in our DFT code, with a search for lower electronic states (93 atoms): 556 s on 8 vCPUs (Intel Xeon).", "the phases, bands and saddle relaxed again in PBEsol, in our DFT code, with steps from PET-MAD (93 atoms): 169 s on 8 vCPUs (AMD EPYC).", "PBEsol single points in our DFT code, with a search for lower electronic states (93 atoms): 143 s on 8 vCPUs (Intel Xeon).", "the phases, bands and saddle relaxed again in LDA, in our DFT code, with steps from PET-MAD (93 atoms): 296 s on 8 vCPUs (Intel Xeon).", "LDA single points in our DFT code, with a search for lower electronic states (93 atoms): 93 s on 8 vCPUs (Intel Xeon).", "HSE06 single points in our DFT code, with a search for lower electronic states (93 atoms): 756 s on 16 vCPUs (Intel Xeon)."]}